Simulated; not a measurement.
{"material": "amorphous SiO₂/largely crystalline HfO₂ with an oxide layer of 75% Ti and 25% Bi", "family": "dipole layers between amorphous silica and largely crystalline hafnia", "design": {"dopant": "Ti", "codopant": "Bi", "share": 25}, "added_cations_1e14_per_cm2": {"Bi": 1.81, "Ti": 5.44}, "method": "Learned potentials made this structure. NEP89 quenched the two films, and PET-MAD relaxed them, and then, with every mass set to 25 u, melted the middle of the stack at 5000 K, held it at 3200 K for 4.5 ps, cooled it to 1400 K in 9 ps and then to 100 K, and relaxed it. r²SCAN at 500 eV (PAW, Γ point, dipole correction) then relaxed it for up to 12 steps, towards 0.12 eV/Å. Atoms tagged 0 stayed where the potentials put them, and those tagged 2 moved as one body. The undoped stacks' and crystalline oxides' values were calculated beforehand in the DFT code, with the same PAW files. A threshold shift is the vacuum step of a blank, which is the same stack with a layer of HfO₂, less this stack's.", "check_against_measurements": "This method missed its check: for six elements, differences between mean shifts were 0.32 V off, where 0.25 was allowed and predicting no change gives 0.44. That supports a large change's direction, and not its size. The other quantities are unchecked. No measured shift was compared for Bi. Measured with Ti alone, in other stacks: about +0.25 V for 1 nm of its oxide (Maeng et al., Applied Physics Letters 96, 082905, 2010).", "limits": "There is no silicon channel, gate metal or fixed charge, and the layer was put at the interface by hand. The potentials have no explicit long-range electrostatics. PET-MAD's energies favour large dipoles more than r²SCAN's do, so it probably exaggerates differences between layers. The slab's free faces can set its gap. The melt's height is fixed by an assumed volume for each oxide, which the added thickness mostly repeats.", "note": "This is one small glass. Its step scatters from glass to glass by 0.6 to 1.2 V, depending on the layer, so only the mean of many is a prediction. A state's shares are as the DFT code divides it among the atoms, and another division would give other shares.", "zero_of_the_shifts": "The blank only adds HfO₂ to HfO₂, which should shift nothing, yet its vacuum step lies 0.26 ± 0.05 V from that of the stack with no layer, for an unknown cause. So the zero of these shifts is unsure by about that much, and those from the blank were mostly more negative than the measured ones.", "threshold_shift_of_all_cells_V": {"mean": -0.28, "standard_error": 0.057, "cells": 126, "mean_from_the_stack_with_no_layer": -0.018}, "r2SCAN": {"vacuum_step_hafnia_less_silica_eV": -0.793, "slab_gap_eV": 3.118, "highest_filled_state_shares": {"Si": 0.0, "O": 0.95, "Hf": 0.05, "Ti": 0.0, "Bi": 0.0}, "lowest_empty_state_shares": {"Si": 0.0, "O": 0.24, "Hf": 0.03, "Ti": 0.73, "Bi": 0.0}, "threshold_shift_V": -0.985, "largest_force_left_eV_per_angstrom": 0.105, "dopants": {"Bi": {"effective_coordination_number": 2.92, "oxygen_bond_angstrom": 2.105, "share_of_its_oxygens_on_Si": 0.33, "share_of_its_oxygens_on_Hf": 0.5}, "Ti": {"effective_coordination_number": 4.62, "oxygen_bond_angstrom": 1.876, "share_of_its_oxygens_on_Si": 0.17, "share_of_its_oxygens_on_Hf": 0.7}}, "Si_O_Si_bridges": 44, "oxygens_on_one_Si": 8, "O_O_bonds": 0}, "structure_from_the_learned_potentials": {"cell_angstrom": [10.5, 10.5, 29.0], "elements": "Si O O Si O O O O O O O O O O Si O O O O Si O Si O Si O O O Si O O Si O Si Si O O O O O Si O O Si Si Si Si Si O O O O O O Si Si O O O Si Si Si Si O O O O O O Si Si O O O O O Hf O O Hf Hf O O O Hf Hf O Hf O Hf O O Hf O O O O O O O O O O Hf Hf O Hf O Hf Hf Hf O O Hf O O O O O O O O Hf O O O O O O Hf O O Hf O Hf Hf O Hf O Hf Hf Hf O O O O Ti O Bi O O O O O O O O O O Bi O O Ti Ti Ti O Ti Ti", "tags": "01100000110010110111111101010010011001101110101111100110110000110000011012222112121222122211122222122121112111112111221112112121122211112221212211111111111111111111111", "positions_angstrom": [[5.218, 5.362, 7.982], [1.512, 6.49, 11.466], [8.104, 3.7, 9.362], [4.324, 3.213, 6.093], [1.137, 1.319, 5.909], [6.629, 0.207, 6.111], [0.399, 10.289, 8.063], [4.559, 6.758, 7.423], [2.432, 4.577, 9.936], [2.055, 8.925, 12.368], [2.836, 3.386, 5.451], [2.194, 7.564, 6.639], [0.932, 8.517, 10.007], [7.838, 1.337, 8.229], [1.569, 3.327, 9.326], [9.212, 5.952, 10.132], [4.456, 1.588, 6.222], [9.046, 9.403, 9.783], [5.921, 7.14, 12.247], [9.352, 0.701, 13.724], [5.22, 5.139, 9.585], [4.425, 9.801, 9.384], [3.797, 0.377, 10.36], [5.311, 3.8, 10.558], [0.028, 6.51, 5.49], [9.446, 5.1, 13.93], [10.154, 7.907, 7.644], [1.012, 8.003, 11.547], [5.563, 3.87, 5.217], [4.366, 4.037, 7.516], [3.144, 1.624, 11.114], [4.326, 9.26, 6.27], [7.028, 4.199, 5.919], [9.333, 4.723, 9.086], [9.553, 0.077, 12.222], [3.38, 8.829, 8.635], [7.637, 2.713, 6.127], [5.338, 8.809, 10.271], [4.072, 2.96, 11.259], [1.472, 2.885, 6.187], [3.778, 5.565, 12.085], [7.271, 9.334, 11.838], [5.754, 8.718, 11.83], [0.607, 7.782, 6.321], [2.334, 5.126, 11.488], [0.201, 0.11, 6.442], [8.465, 10.219, 11.089], [6.12, 4.494, 11.806], [6.319, 9.395, 15.499], [7.829, 1.148, 14.045], [4.62, 9.41, 12.776], [1.792, 2.91, 7.779], [9.182, 0.542, 6.13], [5.287, 5.664, 12.622], [7.511, 2.205, 9.516], [9.522, 5.233, 7.54], [5.959, 2.576, 9.742], [1.843, 2.034, 10.262], [10.381, 8.952, 8.876], [7.81, 1.194, 6.627], [5.103, 0.162, 6.663], [3.623, 8.076, 7.209], [0.045, 3.751, 9.493], [7.912, 1.203, 10.71], [5.194, 0.178, 8.271], [0.514, 9.245, 5.606], [6.644, 5.122, 7.214], [0.252, 3.848, 5.714], [9.777, 5.136, 5.953], [3.086, 9.912, 13.128], [1.553, 4.065, 12.416], [8.309, 4.967, 5.231], [9.391, 2.056, 18.349], [5.616, 8.442, 21.958], [5.618, 5.723, 21.774], [2.12, 6.978, 23.356], [2.119, 5.724, 21.774], [3.785, 4.424, 20.058], [8.918, 5.947, 19.629], [5.614, 1.722, 23.347], [7.436, 9.694, 20.097], [3.864, 0.429, 23.712], [1.888, 7.684, 19.18], [7.365, 9.56, 22.244], [0.367, 4.315, 22.262], [2.114, 3.197, 21.965], [2.212, 0.619, 19.601], [7.363, 2.869, 23.781], [9.113, 1.722, 23.35], [9.116, 3.2, 21.969], [0.888, 7.959, 15.437], [3.584, 3.215, 18.13], [1.766, 5.226, 14.976], [7.365, 8.124, 23.778], [2.11, 0.474, 21.761], [9.12, 5.728, 21.78], [9.113, 0.475, 21.761], [2.118, 8.444, 21.958], [0.323, 4.855, 19.877], [0.364, 2.869, 23.783], [5.614, 0.471, 21.76], [5.607, 4.07, 18.157], [3.866, 4.312, 22.254], [0.212, 3.464, 18.105], [2.235, 4.917, 17.844], [5.705, 5.525, 19.568], [3.868, 8.126, 23.776], [2.24, 5.842, 19.684], [7.494, 2.846, 18.097], [0.464, 3.833, 14.086], [0.284, 9.63, 17.184], [9.593, 7.76, 19.432], [5.617, 6.976, 23.357], [8.332, 7.224, 15.835], [10.38, 3.701, 16.089], [1.688, 2.502, 19.141], [7.363, 0.428, 23.717], [3.87, 5.681, 23.729], [2.718, 10.051, 14.71], [2.639, 10.036, 17.909], [2.523, 2.047, 16.806], [3.867, 9.56, 22.24], [7.412, 4.567, 20.198], [4.201, 3.81, 16.143], [7.367, 5.681, 23.734], [2.974, 7.788, 16.795], [9.117, 8.447, 21.966], [0.499, 10.12, 20.053], [9.255, 9.629, 19.168], [5.617, 3.196, 21.962], [0.374, 5.682, 23.737], [2.113, 1.722, 23.349], [7.134, 6.761, 18.822], [5.685, 0.251, 19.619], [6.645, 8.17, 17.034], [6.804, 1.473, 16.851], [0.368, 9.562, 22.242], [0.362, 0.427, 23.717], [9.119, 6.979, 23.362], [8.993, 5.314, 16.021], [7.366, 4.314, 22.259], [8.875, 4.594, 18.061], [3.864, 2.87, 23.778], [0.371, 8.125, 23.776], [8.353, 9.271, 17.39], [9.67, 8.707, 16.017], [2.853, 0.961, 12.575], [3.197, 2.382, 14.882], [5.368, 9.205, 18.213], [5.508, 6.528, 16.697], [9.588, 9.925, 14.731], [4.191, 6.863, 19.414], [10.395, 1.93, 13.883], [6.824, 1.826, 19.571], [4.123, 1.563, 19.168], [5.478, 5.379, 14.17], [0.035, 6.222, 17.07], [4.959, 1.389, 14.677], [8.669, 6.41, 12.126], [10.063, 7.907, 12.273], [7.314, 4.209, 16.076], [1.666, 6.328, 16.349], [1.958, 9.311, 16.296], [6.507, 0.678, 15.261], [3.774, 9.702, 20.162], [3.488, 8.419, 18.641], [5.628, 4.935, 15.953]]}, "structure_after_r2SCAN": {"cell_angstrom": [10.5, 10.5, 29.0], "elements": "Si O O Si O O O O O O O O O O Si O O O O Si O Si O Si O O O Si O O Si O Si Si O O O O O Si O O Si Si Si Si Si O O O O O O Si Si O O O Si Si Si Si O O O O O O Si Si O O O O O Hf O O Hf Hf O O O Hf Hf O Hf O Hf O O Hf O O O O O O O O O O Hf Hf O Hf O Hf Hf Hf O O Hf O O O O O O O O Hf O O O O O O Hf O O Hf O Hf Hf O Hf O Hf Hf Hf O O O O Ti O Bi O O O O O O O O O O Bi O O Ti Ti Ti O Ti Ti", "tags": "01100000110010110111111101010010011001101110101111100110110000110000011012222112121222122211122222122121112111112111221112112121122211112221212211111111111111111111111", "positions_angstrom": [[5.218, 5.362, 7.982], [1.875, 6.649, 11.226], [8.301, 3.67, 9.39], [4.324, 3.213, 6.093], [1.137, 1.319, 5.909], [6.629, 0.207, 6.111], [0.399, 10.289, 8.063], [4.559, 6.758, 7.423], [2.689, 4.63, 9.802], [2.218, 9.036, 12.317], [2.836, 3.386, 5.451], [2.194, 7.564, 6.639], [0.959, 8.635, 10.009], [7.838, 1.337, 8.229], [1.704, 3.417, 9.308], [9.25, 6.021, 10.14], [4.456, 1.588, 6.222], [9.022, 9.367, 9.724], [6.077, 7.178, 12.239], [9.644, 0.751, 13.526], [5.316, 5.174, 9.576], [4.443, 9.792, 9.383], [3.829, 0.381, 10.357], [5.458, 3.842, 10.54], [0.028, 6.51, 5.49], [9.805, 5.166, 13.81], [10.154, 7.907, 7.644], [1.207, 8.073, 11.506], [5.563, 3.87, 5.217], [4.366, 4.037, 7.516], [3.266, 1.686, 11.088], [4.326, 9.26, 6.27], [7.028, 4.199, 5.919], [9.434, 4.788, 9.111], [9.757, 0.011, 12.064], [3.38, 8.829, 8.635], [7.637, 2.713, 6.127], [5.398, 8.82, 10.252], [4.238, 2.987, 11.243], [1.472, 2.885, 6.187], [4.008, 5.582, 12.047], [7.38, 9.361, 11.812], [5.876, 8.739, 11.798], [0.607, 7.782, 6.321], [2.596, 5.24, 11.332], [0.201, 0.11, 6.442], [8.549, 10.227, 11.036], [6.327, 4.521, 11.754], [6.835, 9.379, 15.326], [8.107, 1.149, 13.84], [4.782, 9.472, 12.749], [1.792, 2.91, 7.779], [9.182, 0.542, 6.13], [5.506, 5.68, 12.599], [7.619, 2.224, 9.516], [9.522, 5.233, 7.54], [6.078, 2.635, 9.689], [1.967, 2.132, 10.258], [10.381, 8.952, 8.876], [7.81, 1.194, 6.627], [5.103, 0.162, 6.663], [3.623, 8.076, 7.209], [0.241, 3.977, 9.55], [8.007, 1.222, 10.711], [5.194, 0.178, 8.271], [0.514, 9.245, 5.606], [6.644, 5.122, 7.214], [0.252, 3.848, 5.714], [9.777, 5.136, 5.953], [3.262, 10.005, 13.074], [1.779, 4.196, 12.225], [8.309, 4.967, 5.231], [10.07, 2.014, 18.13], [6.317, 8.557, 21.787], [6.318, 5.838, 21.603], [2.821, 7.093, 23.185], [2.82, 5.839, 21.603], [4.466, 4.525, 19.881], [9.661, 5.963, 19.429], [6.315, 1.837, 23.176], [8.11, 9.799, 19.91], [4.566, 0.544, 23.541], [2.55, 7.816, 19.063], [8.066, 9.675, 22.073], [1.068, 4.43, 22.09], [2.815, 3.312, 21.794], [2.863, 0.701, 19.472], [8.064, 2.985, 23.61], [9.814, 1.837, 23.179], [9.817, 3.316, 21.798], [1.317, 7.958, 15.395], [4.198, 3.327, 18.111], [2.203, 5.22, 14.848], [8.066, 8.239, 23.607], [2.811, 0.589, 21.59], [9.821, 5.844, 21.609], [9.814, 0.59, 21.59], [2.819, 8.559, 21.786], [1.017, 4.933, 19.697], [1.065, 2.984, 23.612], [6.316, 0.586, 21.589], [6.266, 4.142, 17.992], [4.567, 4.427, 22.083], [0.927, 3.385, 17.854], [2.937, 5.091, 17.687], [6.406, 5.63, 19.375], [4.569, 8.241, 23.606], [2.9, 5.971, 19.526], [8.161, 2.832, 17.877], [0.778, 3.863, 13.892], [0.79, 9.687, 17.106], [10.231, 7.816, 19.249], [6.318, 7.091, 23.186], [8.929, 7.293, 15.689], [10.822, 3.696, 15.86], [2.356, 2.61, 19.163], [8.064, 0.543, 23.546], [4.57, 5.796, 23.558], [2.96, 10.153, 14.66], [3.236, 10.131, 17.734], [2.663, 2.432, 16.804], [4.568, 9.676, 22.069], [8.093, 4.708, 20.04], [4.763, 3.694, 16.105], [8.068, 5.796, 23.563], [3.525, 7.835, 16.641], [9.818, 8.562, 21.795], [1.171, 10.19, 19.886], [9.944, 9.686, 18.969], [6.318, 3.312, 21.791], [1.075, 5.797, 23.566], [2.814, 1.837, 23.178], [7.828, 6.798, 18.552], [6.372, 0.314, 19.444], [7.234, 8.174, 16.876], [7.399, 1.459, 16.669], [1.069, 9.678, 22.071], [1.062, 0.543, 23.546], [9.82, 7.094, 23.191], [9.54, 5.367, 15.952], [8.067, 4.43, 22.088], [9.496, 4.528, 17.902], [4.565, 2.985, 23.607], [1.072, 8.24, 23.605], [8.886, 9.336, 17.234], [10.148, 8.838, 15.857], [3.025, 1.063, 12.572], [3.54, 2.498, 14.879], [5.999, 9.26, 18.038], [6.057, 6.531, 16.59], [10.072, 10.102, 14.606], [4.86, 6.973, 19.264], [10.638, 2.022, 13.548], [7.459, 1.927, 19.387], [4.776, 1.601, 18.894], [5.748, 5.351, 14.13], [0.624, 6.127, 17.051], [5.208, 1.308, 14.78], [8.853, 6.436, 12.18], [10.343, 7.818, 12.339], [7.86, 4.264, 15.901], [2.205, 6.332, 16.222], [2.443, 9.308, 16.243], [6.865, 0.672, 15.132], [4.453, 9.8, 19.981], [4.154, 8.51, 18.476], [6.156, 4.91, 15.904]]}, "run_times": ["melt and quench of 2 cells with the learned potential PET-MAD, 64 runs (167 atoms): 2,158 to 6,281 s each on 4 vCPUs (AMD EPYC, Intel Xeon).", "r²SCAN relaxation, 128 runs (167 atoms): 103 to 1,185 s each on 16 vCPUs (AMD EPYC, Intel Xeon).", "HSE06 single point, 4 runs (167 atoms): 488 to 725 s each on 16 vCPUs (AMD EPYC, Intel Xeon)."]}